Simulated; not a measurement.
{"formula": "CsRaSiO3(OH)", "space_group": "P2_1", "property": "spin–orbit splittings at the band edges", "method": {"name": "r²SCAN with spin–orbit coupling", "program": "dft", "known_error": "In our tests on 11 semiconductors with no atom heavier than tellurium, r²SCAN's split-off energies were typically 5% under the measured ones (in Carrier and Wei, arXiv:cond-mat/0403409), while its gaps are usually too narrow, and its spin splittings have had only one test against measurement (Sakano et al., arXiv:1205.3005)."}, "notes": ["The bands, and so the gap, were made self-consistent with spin–orbit coupling, with no atom moved.", "The remaining notes are on the crystal's structure and ground state.", "Nearly all the compounds of Ra from which the hull is built are copies of like elements' compounds, so a missing competing phase is likelier than usual.", "The gap in r²SCAN is typically 20 to 30% too narrow, by our tests."], "caution": "The crystal's structure or ground state is in some doubt; see the notes after the results.", "structure": {"cell": {"a": 6.084, "b": 8.356, "c": 6.13, "beta": 117.49}, "sites": [["Cs", "2a", 0.2136, 0, 0.3522], ["Ra", "2a", 0.5022, 0.728, 0.0111], ["H", "2a", 0.0494, 0.7082, 0.468], ["Si", "2a", 0.1241, 0.4695, 0.319], ["O", "2a", 0.1734, 0.9741, 0.8564], ["O", "2a", 0.1939, 0.6479, 0.4793], ["O", "2a", 0.2007, 0.3329, 0.5317], ["O", "2a", 0.2832, 0.4647, 0.1679]], "relaxed_in": "r²SCAN", "starting_structure": "a guess, made by putting other elements into another crystal's structure, with its cell estimated from like compounds, by learned potentials and a fit to DFT's volumes"}, "values": {"r²SCAN_gap_without_the_coupling_eV": 4.3, "r²SCAN_gap_with_the_coupling_eV": 4.3, "valence_top_at": "Γ", "conduction_bottom_at": "Γ", "valence_spin_splitting_meV": 2, "valence_spin_splitting_coefficient_α_eV_Å": 0.05, "conduction_spin_splitting_meV": 0, "conduction_spin_splitting_coefficient_α_eV_Å": "under 0.05"}, "ground_state": {"method": "r²SCAN", "program": "dft", "energy_above_hull_meV_per_atom": 47, "magnetic_order": "none"}, "notes_on_the_results": {"notes": ["Without the coupling, neither edge is a threefold level that lies clear of the other bands, so no split-off energy is given.", "Spins at the valence edge: the band's two branches lie 2.4 meV apart. The edge lies 0.024 Å⁻¹ from Γ, where time reversal makes them meet, and under 1 meV higher than the band there. Near Γ they part by 2αk, with a linear coefficient α of 0.05 eV Å roughly along [1 0 0], under 0.05 along [0 1 0], and next to nothing at right angles to both. The spins mix Rashba's pattern with a radial one. Their component along any one axis makes up at most 80% of their squared length, with each direction of k weighted by its splitting squared. Rashba's pattern makes up 54% of the spins' squared length, with the same weights.", "Spins at the conduction edge: the band's two branches lie within 1 meV of each other. Near Γ they have no splitting that is linear in k, or one with a coefficient under 0.05 eV Å. The fit gives about 0.022, which is too small to be resolved here.", "The remaining notes are on the crystal's structure and ground state.", "The crystal's relaxation moved far from the starting structure."]}, "run_times": {"this_property": ["r²SCAN+SOC single point with band energies (16 atoms, 45 k-points, with a search for the band edges over many further k-points): 5.0 min on 16 vCPUs (Intel Xeon)."]}}